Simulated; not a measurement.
{"formula": "Cs2Li2TiO4", "space_group": "P-1", "property": "refractive index and optical absorption", "method": {"name": "r²SCAN by independent particles, moved to HSE06's gap, without excitons, local fields, phonons or spin–orbit coupling", "program": "dft", "known_error": "In our tests on 54 crystals with direct gaps over 1.2 eV, it missed the refractive index measured below the gap by 3% on average, while Abbe numbers were about a quarter too high, and absorption near the edge was often only half the measured."}, "notes": ["The onsets share the error of HSE06's gap. In our tests on 35 oxides of early transition metals to which it gave over 4 eV, HSE06's gap was always wider than the measured one, mostly an edge of absorption, by 1.0 eV on average.", "The remaining notes are on the crystal's structure and ground state.", "In a wide-gap oxide of Ti, V, Nb, Ta, Mo or W, the gap in r²SCAN is typically 0 to 15% below the measured edge of absorption, by our tests."], "structure": {"cell": {"a": 5.795, "b": 5.903, "c": 9.387, "alpha": 83.46, "beta": 74.31, "gamma": 86.66}, "sites": [["Cs", "2i", 0.0308, 0.1474, 0.2831], ["Cs", "2i", 0.2831, 0.7262, 0.0147], ["Li", "2i", 0.1932, 0.5846, 0.4248], ["Li", "2i", 0.4299, 0.1793, 0.4402], ["Ti", "2i", 0.36, 0.3189, 0.7099], ["O", "2i", 0.13, 0.3619, 0.6047], ["O", "2i", 0.2389, 0.2047, 0.8987], ["O", "2i", 0.4038, 0.8626, 0.4021], ["O", "2i", 0.4767, 0.4265, 0.291]], "relaxed_in": "r²SCAN", "starting_structure": "a calculated one from the Materials Project"}, "values": {"refractive_index_at_long_wavelengths": 1.79, "electronic_permittivity": 3.2, "refractive_index_at_589_nm": 1.82, "refractive_index_at_589_nm_by_polarisation": {"at 30° from b": 1.79, "at 29° from a": 1.82, "at 29° from c": 1.84}, "birefringence_at_long_wavelengths": 0.04, "birefringence_at_589_nm": 0.043, "abbe_number": 39, "onset_of_direct_absorption_at_1_per_μm_eV": 5.92, "onset_above_band_gap_eV": 0.34, "onset_of_direct_absorption_at_10_per_μm_eV": 6.29, "direct_absorption_at_589_nm_per_μm": 0, "efficiency_of_an_ideal_solar_cell_0.5_μm_thick_by_direct_absorption_percent": 0.0}, "ground_state": {"method": "r²SCAN", "program": "dft", "energy_above_hull_meV_per_atom": 0, "magnetic_order": "none"}, "notes_on_the_results": {"notes": ["Every transition is moved up by 0.88 eV, which makes the least direct gap 5.71 eV, as in HSE06. The band gap in HSE06 is 5.58 eV, and without phonons nothing is absorbed between the two.", "The transition across r²SCAN's least direct gap, at Γ, is weak: its Kane energy 2|p|²/m is 0.04 eV, as a mean over polarisations. That is summed over the 2 transitions within about 0.03 eV of the lowest. The first transition at that point whose mean Kane energy is 1 eV or more lies 0.77 eV higher.", "Some polarisation reaches 1 per μm at 5.85 eV, and at 6.15 eV all of them do, a spread of 0.29 eV. The first polarisation lies at 42° from c and the last at 35° from c, 77° apart.", "Up to 13 eV, the mean ε₂, smoothed, has a peak of 5.9 at 8.4 eV."]}, "run_times": {"this_property": ["HSE06 single point with band energies (18 atoms, 24 k-points, bands at 6 k-points): 21 s on 16 vCPUs (AMD EPYC).", "r²SCAN single point with independent-particle optics, 2 runs (18 atoms, 60 k-points): 13 s (1 k-point for the optics, 48 empty bands) and 3.0 min (72 empty bands) on 16 vCPUs (AMD EPYC).", "Together these used 57 vCPU-minutes."]}}